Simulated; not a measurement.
{"formula": "K3Fe2(PO4)3", "space_group": "C2/c", "property": "relaxed structure and formation energy", "method": {"name": "r²SCAN+U (U = 2.5 eV on Fe)", "program": "dft", "known_error": "On oxides and halides with a U in our tests, it missed measured formation enthalpies by 0.03 eV per atom and volumes by 1% on average. Its competing phases and elements may have used any of our builds. Put on one zero, their energies agreed within 0.13 meV per atom in nine of ten, but about one magnetic run in fifty ended in another state."}, "notes": ["A learned potential took the relaxation's first steps, and DFT finished it. No distortion of lower symmetry was looked for, except any that an order of spins or orbitals brings, so the crystal may be unstable against one.", "The hull is built from a list of measured and predicted phases of these elements, in the same method. Most of those were relaxed by a learned potential and then loosely by DFT, which in a few left the potential's cell as it was.", "The energies of the metals with a U, and of O₂, F₂ and Cl₂, each have a shift that is fitted to measured formation enthalpies.", "A label such as K1 counts that element's sites, in the structure's order.", "The formation energy is relative to bcc K, Fe's fitted energy, black P (measured enthalpies usually start from red P or else from white P, which lies higher) and O₂'s fitted energy.", "Our list of phases has no other structure of this formula, so none was compared.", "In our tests on oxides, the gap in r²SCAN with a U missed measured ones by 0.5 eV on average, and was about as often too wide as too narrow.", "r²SCAN+U can choose the wrong magnetic order, or give one to a crystal that really has none."], "structure": {"cell": {"a": 16.321, "b": 9.472, "c": 16.752, "beta": 118.59}, "sites": [["K", "4c", 0.25, 0.25, 0], ["K", "4e", 0, 0.2268, 0.25], ["K", "8f", 0.078, 0.1083, 0.6807], ["K", "8f", 0.2065, 0.3644, 0.5822], ["Fe", "8f", 0.0317, 0.2567, 0.0333], ["Fe", "8f", 0.1792, 0.4868, 0.8247], ["P", "8f", 0.0143, 0.4746, 0.8776], ["P", "8f", 0.1259, 0.0251, 0.4812], ["P", "8f", 0.194, 0.2732, 0.1898], ["O", "8f", 0.023, 0.3605, 0.5832], ["O", "8f", 0.0426, 0.3873, 0.4322], ["O", "8f", 0.0638, 0.4848, 0.2167], ["O", "8f", 0.0744, 0.1285, 0.5132], ["O", "8f", 0.0964, 0.1274, 0.9877], ["O", "8f", 0.1009, 0.4137, 0.8759], ["O", "8f", 0.1113, 0.1751, 0.1703], ["O", "8f", 0.1098, 0.054, 0.3859], ["O", "8f", 0.1583, 0.3681, 0.105], ["O", "8f", 0.2198, 0.3122, 0.7994], ["O", "8f", 0.2305, 0.3555, 0.28], ["O", "8f", 0.2322, 0.0406, 0.5501]], "relaxed_in": "r²SCAN+U (U = 2.5 eV on Fe)", "before_relaxation": {"source": "a calculated one from the Materials Project", "space_group": "C2/c", "cell": {"a": 16.544, "b": 9.615, "c": 16.982, "beta": 118.49}, "sites": [["K", "4c", 0.25, 0.25, 0], ["K", "4e", 0, 0.2248, 0.25], ["K", "8f", 0.0799, 0.1093, 0.6796], ["K", "8f", 0.205, 0.3684, 0.5808], ["Fe", "8f", 0.0327, 0.2557, 0.0341], ["Fe", "8f", 0.1789, 0.4883, 0.8238], ["P", "8f", 0.0144, 0.4744, 0.878], ["P", "8f", 0.1259, 0.0254, 0.4814], ["P", "8f", 0.1934, 0.27, 0.1901], ["O", "8f", 0.0203, 0.3587, 0.5822], ["O", "8f", 0.0402, 0.3879, 0.4318], ["O", "8f", 0.0637, 0.4888, 0.216], ["O", "8f", 0.074, 0.1304, 0.5112], ["O", "8f", 0.095, 0.1254, 0.9871], ["O", "8f", 0.102, 0.4189, 0.8767], ["O", "8f", 0.1102, 0.1736, 0.1698], ["O", "8f", 0.1127, 0.053, 0.3874], ["O", "8f", 0.1592, 0.3641, 0.1057], ["O", "8f", 0.2206, 0.3155, 0.7976], ["O", "8f", 0.2284, 0.3525, 0.2795], ["O", "8f", 0.231, 0.0392, 0.5519]]}}, "values": {"formation_energy_eV_per_atom": -2.378, "energy_above_hull_meV_per_atom": 0, "band_gap_eV": 2.64, "gap_is_direct": true, "least_direct_gap_eV": 2.64, "density_g_per_cm3": 3.0, "volume_Å3_per_atom": 14.21, "magnetic_order": "antiferromagnetic", "kind_of_order_is_decided_in_this_method": true, "net_moment_μB_per_formula_unit": 0.0, "dimensions_of_bonding": 3, "is_polar": false, "nearest_neighbours_Å": {"P–O": 1.51, "Fe–O": 1.9, "K–O": 2.66}, "neighbours": {"K1": "10 O at 2.68 to 3.21 Å [2 more O at 3.60 Å]", "K2": "8 O (6 at 2.68 to 2.81 and 2 at 3.17 Å) [2 more O at 3.75 Å]", "K3": "8 O (7 at 2.76 to 3.12 and 1 at 3.57 Å) and 1 Fe at 3.45 Å [1 more O at 3.75 Å]", "K4": "8 O at 2.66 to 3.18 Å [1 more O at 3.57 Å]", "Fe1": "6 O at 1.95 to 2.17 Å [FeO₆ octahedron, uneven bonds, angles 69 to 100°]", "Fe2": "5 O at 1.90 to 2.02 Å [FeO₅ square pyramid]", "P1, P2 and P3": "4 O at 1.51 to 1.56 Å", "O1, O4, O5, O7, O9 and O11": "1 P at 1.53 to 1.55 Å, 1 Fe at 1.95 to 2.17 Å (P–O–Fe 92 to 147°) and 2 K at 2.68 to 3.02 Å", "O2": "1 P at 1.53 Å, 1 Fe at 2.00 Å (P–O–Fe 130°) and 2 K at 2.66 and 3.17 Å", "O3 and O6": "1 P at 1.53 to 1.54 Å, 1 Fe at 1.91 to 1.97 Å (P–O–Fe 132 to 154°) and 1 K at 2.79 to 2.81 Å", "O8": "1 P at 1.51 Å and 5 K (3 at 2.68 to 3.12 and 2 at 3.57 to 3.60 Å)", "O10": "1 P at 1.56 Å, 1 Fe at 1.90 Å (P–O–Fe 145°) and 2 K at 2.94 and 3.21 Å", "O12": "1 P at 1.56 Å, 1 Fe at 1.96 Å (P–O–Fe 139°) and 3 K (1 at 2.93, 1 at 2.97 and 1 at 3.18 Å)"}, "shortest_distances_of_other_pairs_Å": {"K–P": 3.22, "K–Fe": 3.43, "K–K": 3.8}, "lowest_mixture_of_other_formulas": [{"formula": "K3Fe(PO4)2", "space_group": "C2/c", "share_of_atoms": 0.525, "formation_energy_eV_per_atom": -2.415, "structure_is_by_analogy": true}, {"formula": "K3Fe5(PO4)6", "space_group": "C2/c", "share_of_atoms": 0.475, "formation_energy_eV_per_atom": -2.315, "structure_is_from": "the Materials Project"}], "energy_above_that_mixture_meV_per_atom": -10}, "notes_on_the_results": {"notes": ["Through its 6 O, Fe1 shares an edge with 1 P, and corners with 4 P. Through its 5 O, Fe2 shares corners with 5 P. Through its 4 O, P1 shares corners with 4 Fe. Through its 4 O, P2 shares corners with 3 Fe. Through its 4 O, P3 shares an edge with 1 Fe, and corners with 2 Fe. That count leaves out K.", "The relaxed crystal is itself among the listed phases, one from the Materials Project, and the Materials Project or the COD lists a sample in its space group.", "Occupations of the d shells' natural orbitals, out of 1 for each spin, with U = 2.5 eV on Fe: Fe1, majority 1.00 × 3, 0.99 × 2 and minority 0.24, 0.23, 0.10, 0.09, 0.08; Fe2, majority 1.00, 0.99 × 4 and minority 0.25, 0.17, 0.13, 0.11, 0.10.", "The band gap is direct, at the zone-boundary point k = (0.5, 0.5, 0). The conduction bands are as low at Γ, to within 0.01 eV. Here k is in the reciprocal axes of the conventional cell."]}, "run_times": {"relaxation_and_ground_state": ["The learned potential PET-OMat, first guess at the structure, which DFT may not use (80 atoms): 16 s on 4 vCPUs (Intel Xeon).", "r²SCAN+U single point, 56 runs: from 13 s (80 atoms, 9 k-points, spin-polarised, light settings) to 3.6 min (80 atoms, 48 k-points, spin-polarised) on 16 vCPUs, summing to 43 min.", "r²SCAN+U relaxation (80 atoms, 15 k-points, spin-polarised, 7 steps): 55 s on 16 vCPUs (AMD EPYC).", "r²SCAN+U single point with band energies, 2 runs (80 atoms, 48 k-points, spin-polarised): 3.8 min (bands at 56 k-points) and 6.7 min (bands at 22 k-points) on 16 vCPUs (AMD EPYC).", "Together these used 15 vCPU-hours."]}}